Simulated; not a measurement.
{"step": "IrO3* → IrO2* + O*", "face": "Ir(111)", "about": "Part of a network of reactions for the thermal atomic layer deposition of Ir on itself. The slab was cut from the crystal at rev-vdW-DF2's lattice (a = 3.859 Å), and is 11.1 Å thick, with its lowest 67% of atoms held. In rev-vdW-DF2's tests of this slab with Cl, CO and an adatom, a finer k-mesh than the energies' moved an energy of adsorption by up to 0.02 eV (1.0%), a wider cell (where the site was the same) by 0.05 eV (2.3%), and more held layers by 0.06 eV (2.9%), where the percentages are of those energies' mean size.", "method": "Plane-wave PAW DFT in our DFT code. rev-vdW-DF2 made the structures and vibrations, from starts that learned potentials proposed, and r²SCAN+rVV10, optB88-vdW and RPBE are single points on those structures. optB88-vdW is close kin to rev-vdW-DF2, so their agreement shows little, and RPBE has no dispersion, so it binds large fragments too weakly. A star marks what is adsorbed. Each fragment is alone in its cell on a clean face, where a film that grows is crowded and rough. Energies are electronic, with no zero-point energy unless they say so. The slab is Ir96, with its lowest 64 atoms held, in a cell of 1.03 nm² by 27.5 Å, with a dipole correction. Its k-mesh is 2×2 shifted for structures and 3×3 shifted for energies, which are extrapolated from a Gaussian smearing of 0.2 eV. Each energy had a search for lower electronic states. rev-vdW-DF2's also tested for a magnet, and the other methods have spin only where it found one. Wavenumbers are with the slab held still, so by the reduced mass the stretch of a bond to one of its atoms is too low, by up to about half where that atom is much the lighter. Reactants and products are each at their lowest found, and apart, from runs that aren't among those timed here. Atoms count as bonded within 1.22 times the sum of their covalent radii plus 0.1 Å, and hollows of different stacking aren't told apart.", "search": "The learned potential PET-MAD began 18 scans and 40 guesses with the bonds half made, and refined the lowest, which it also tried at 24 other places. DFT tried 3 of the lowest paths, and a lower one may exist. Moves between sites and conformers are taken to be faster than the step. One calculator jumped between all these structures, which is the likely cause of any warning on its trajectory's energy.", "known_errors": ["Against 15 barriers of small molecules on Ru, Rh, Ir and NiAl, derived from measurements (three are those of functionals that match molecular beams, one of them RPBE), the mean absolute error was 0.41 eV (46% of the mean size) in rev-vdW-DF2, 0.50 (55%) in r²SCAN+rVV10, 0.35 (39%) in optB88-vdW and 0.16 (18%) in RPBE. On average rev-vdW-DF2 put the 7 from the gas 0.56 eV (77%) too low, the 5 splittings on the surface 0.29 eV (31%) too low and the 3 recombinations 0.28 eV (22%) too high. In rev-vdW-DF2, 29 differences between them of over 0.2 eV (0.87 on average) were 58% off, and 86% had the right sign. So rev-vdW-DF2 missed our pass mark (0.2 eV and 25%, with differences under 50% off and 85% right in sign). RPBE met it. Trends between faces are barely tested. No measured case had a halogen, a precursor or a large ligand, or was on Mo or a silicide.", "In all 26 whole reactions that were checked against tabulated enthalpies (of metal halides, carbonyls and RuO₄), all four methods put the way from the gaseous precursor to the film too far uphill, by a mean 1.6 to 1.9 eV a molecule (47% to 57% of the mean size). Their spread doesn't show this error, and how it's shared among the steps is unknown.", "A random 162 steps were searched again on PET-MAD alone, about three times as hard and from another seed. In rev-vdW-DF2 its top was over 0.1 eV lower (about 14% of a typical barrier) in 24, and that much higher in 11. Only 10 of the lower ones were converged saddles that lead to the products, and those were at most 0.5 eV lower.", "As a test of the program alone, VASP made r²SCAN+rVV10 single points on the same structures for 1099 steps of smaller fragments without spin. Its barriers differed from our DFT code's by a mean 0.004 eV (0.6% of their mean size), and by at most 0.03."], "outcome": "The top is a saddle that was converged on DFT's forces, with a negative curvature along its mode. DFT relaxations from its two sides gave the structures before and after it. Those could stop at 0.05 eV/Å, so either may be a shelf and no true minimum.", "top_above_the_reactants_eV": {"rev-vdW-DF2": 0.3, "r²SCAN+rVV10": 0.34, "optB88-vdW": 0.32, "RPBE": 0.43, "range": "0.13 eV, 37% of their mean size (0.04 eV without RPBE)"}, "reaction_energy_eV": {"rev-vdW-DF2": -0.89, "r²SCAN+rVV10": -0.96, "optB88-vdW": -0.85, "RPBE": -0.78, "range": "0.18 eV, 21% of their mean size (0.11 eV without RPBE)", "signs": "agree"}, "rates": {"about": "By transition-state theory, at kT/h over the highest in free energy of the top and the two sides, with no tunnelling, diffusion or count of equivalent paths. Where two fragments meet, a constant is per site, and is to be multiplied by both coverages. The adsorbate's atoms vibrate harmonically on a rigid slab, with imaginary modes and those under 50 cm⁻¹ raised to that, which understates the entropy of what is loosely bound.", "°C": [200, 300, 400], "forward": {"rev-vdW-DF2_zero_point_change_to_the_top_eV": -0.03, "rev-vdW-DF2_prefactor_over_the_top_at_300_°C_per_s": "3.2e+12", "log10_rate_constant_per_s": {"rev-vdW-DF2": [9.6, 10.1, 10.5], "r²SCAN+rVV10": [9.2, 9.8, 10.2], "optB88-vdW": [9.4, 9.9, 10.3], "RPBE": [8.2, 9.0, 9.6], "range": [1.4, 1.1, 0.9], "range_without_RPBE": [0.4, 0.3, 0.3]}}, "backward": {"rev-vdW-DF2_zero_point_change_to_the_top_eV": -0.02, "rev-vdW-DF2_prefactor_over_the_top_at_300_°C_per_s": "7.0e+12", "log10_rate_constant_per_s": {"rev-vdW-DF2": [0.3, 2.6, 4.1], "r²SCAN+rVV10": [-0.8, 1.6, 3.3], "optB88-vdW": [0.5, 2.7, 4.2], "RPBE": [0.2, 2.5, 4.0], "range": [1.3, 1.1, 0.9], "range_without_RPBE": [1.3, 1.1, 0.9]}}}, "in_rev-vdW-DF2": {"apart": {"IrO3*": "Ir to 3 Ir; O to 1 Ir (×2)", "IrO2*": "Ir to 3 Ir; O to 1 Ir", "O*": "O to 3 Ir"}, "along_the_path": {"before": {"eV_against_the_top_on_the_structures_mesh": -0.08, "parting_Ir1–O3_Å": 2.01, "bonded": "Ir to 3 Ir; O to 1 Ir; O to 2 Ir"}, "top": {"eV_against_the_top_on_the_structures_mesh": 0.0, "parting_Ir1–O3_Å": 2.27, "bonded": "Ir to 3 Ir; O to 1 Ir; O to 2 Ir"}, "after": {"eV_against_the_top_on_the_structures_mesh": -0.57, "parting_Ir1–O3_Å": 3.04, "bonded": "Ir to 3 Ir; O to 1 Ir; O to 3 Ir"}}, "at_the_top": {"bonds_to_the_slab_Å": {"Ir1–Ir(s)": [2.54, 2.63, 2.96], "O2–Ir(s)": [2.01], "O3–Ir(s)": [2.02, 2.08]}, "own_bonds_Å": {"Ir1–O2": 1.83, "Ir1–O3": 2.27, "Ir1–O4": 1.72}, "bader_charge_e": -0.93, "bader_charges_e": {"Ir1": 1.18, "O2": -0.73, "O3": -0.77, "O4": -0.6}, "work_function_eV": {"clean": 5.75, "with_it": 6.1}, "d_band_centre_of_the_bonded_atoms_when_clean_eV": -2.13, "largest_move_of_a_slab_atom_Å": 0.12, "wavenumbers_cm-1": "226i 67 69 127 131 186 214 328 410 476 640 891", "structure_Å": "Ir1 0.00 0.00 2.21; O2 -1.58 0.91 2.07; O3 2.16 0.06 1.51; O4 0.59 -0.77 3.63; Ir(s) 1.09 1.15 0.10; Ir(s) -0.31 -1.31 0.06; Ir(s) -1.72 1.13 0.08; Ir(s) 2.47 -1.31 0.06"}}, "run_times": ["a search for a fragment's poses with the learned potential PET-MAD (100 atoms): 243 s on 16 vCPUs (AMD EPYC).", "a search for a step's saddles with the learned potential PET-MAD (100 atoms): 708 s on 16 vCPUs (AMD EPYC).", "rev-vdW-DF2 search for a saddle and its ends in our DFT code, with the learned potential PET-MAD choosing the steps (100 atoms): 1,124 s on 16 vCPUs (AMD EPYC).", "rev-vdW-DF2 relaxation of a slab in our DFT code (96 atoms): 58 s on 16 vCPUs (AMD EPYC).", "rev-vdW-DF2 single point on a slab in our DFT code, with a search for lower electronic states, 3 runs (96 to 100 atoms): 30 to 457 s each on 16 vCPUs (AMD EPYC).", "r²SCAN+rVV10 single point on a slab in our DFT code, with a search for lower electronic states, 2 runs (96 to 100 atoms): 206 to 209 s each on 16 vCPUs (AMD EPYC).", "optB88-vdW single point on a slab in our DFT code, with a search for lower electronic states, 2 runs (96 to 100 atoms): 52 to 73 s each on 16 vCPUs (AMD EPYC).", "RPBE single point on a slab in our DFT code, with a search for lower electronic states, 2 runs (96 to 100 atoms): 39 to 50 s each on 16 vCPUs (AMD EPYC).", "rev-vdW-DF2 force constants of an adsorbate by finite differences in our DFT code (100 atoms): 757 s on 16 vCPUs (Intel Xeon)."]}